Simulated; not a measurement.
{"formula": "LiCaP", "space_group": "Pnma", "property": "refractive index and optical absorption", "method": {"name": "r²SCAN by independent particles, moved to HSE06's gap, without excitons, local fields, phonons or spin–orbit coupling", "program": "dft", "known_error": "In our tests on 54 crystals with direct gaps over 1.2 eV, it missed the refractive index measured below the gap by 3% on average, while Abbe numbers were about a quarter too high, and absorption near the edge was often only half the measured."}, "notes": ["The onsets share the error of HSE06's gap. In our tests on 150 semiconductors to which it gave 1 to 4 eV, HSE06 missed the measured gap by 0.3 eV on average, and was up to about 1 eV too narrow in ionic ones.", "The remaining notes are on the crystal's structure and ground state.", "The gap in r²SCAN is typically 20 to 30% too narrow, by our tests."], "caution": "Some of these results are doubtful; see the notes after them.", "structure": {"cell": {"a": 7.057, "b": 4.191, "c": 7.711}, "sites": [["Li", "4c", 0.1465, 0.25, 0.0677], ["Ca", "4c", 0.0151, 0.25, 0.6967], ["P", "4c", 0.2688, 0.25, 0.3971]], "relaxed_in": "r²SCAN", "starting_structure": "a calculated one from the Materials Project"}, "values": {"refractive_index_at_long_wavelengths": 2.68, "electronic_permittivity": 7.16, "refractive_index_at_589_nm": 3.0, "refractive_index_at_589_nm_by_polarisation": {"along a": 3.02, "along b": 2.99, "along c": 2.99}, "birefringence_at_long_wavelengths": 0.029, "birefringence_at_589_nm": 0.034, "abbe_number": null, "onset_of_direct_absorption_at_1_per_μm_eV": 2.54, "onset_above_band_gap_eV": 0.51, "onset_of_direct_absorption_at_10_per_μm_eV": 3.01, "direct_absorption_at_589_nm_per_μm": 0.02, "efficiency_of_an_ideal_solar_cell_0.5_μm_thick_by_direct_absorption_percent": 11.4}, "ground_state": {"method": "r²SCAN", "program": "dft", "energy_above_hull_meV_per_atom": 0, "magnetic_order": "none"}, "notes_on_the_results": {"notes": ["Every transition is moved up by 0.37 eV, which makes the least direct gap 2.03 eV, as in HSE06. That is also its band gap.", "The transition across r²SCAN's least direct gap, at Γ, is forbidden or nearly so: its Kane energy 2|p|²/m is under 0.01 eV. The first transition at that point whose mean Kane energy is 1 eV or more lies 0.53 eV higher.", "Direct absorption that is under 1 per μm, but can still matter in a thick piece, begins at the least direct gap of 2.03 eV.", "Some polarisation reaches 1 per μm at 2.42 eV, and at 2.83 eV all of them do, a spread of 0.42 eV. By axis, it is first reached at 2.54 eV along a, 2.42 eV along b and 2.83 eV along c.", "Up to 9 eV, the mean ε₂, smoothed by 0.1 eV, has peaks of 16 at 4.0 eV and 11 at 5.2 eV.", "Light of 589 nm lies above the direct gap, so the index there is the real part of a complex one, which we haven't tested and which can change fast with the wavelength. The mean index rises by 0.3723 from 656 to 486 nm, for an Abbe number of 5.4, which doesn't count, since the crystal absorbs at or near those wavelengths.", "Sunlight (AM1.5G) offers 13.8 mA/cm² above the band gap of 2.03 eV, of which a film 500 nm thick on a mirror, with no reflection at its front, absorbs 7.2. With only the radiative loss of a perfect absorber with that gap, a film's efficiency would be 11.4%.", "The remaining notes are on the crystal's structure and ground state.", "Only estimates put some other structures of this formula higher, so one may still be lower. They rest partly on a stored DFT result in the DFT code's r²SCAN+rVV10, shifted by a fit to the scale of the DFT code's r²SCAN, and partly on a structure that a learned potential relaxed, and DFT didn't."]}, "run_times": {"this_property": ["HSE06 single point with band energies (12 atoms, 54 k-points, bands at 6 k-points): 13 s on 16 vCPUs (AMD EPYC).", "r²SCAN single point with independent-particle optics (12 atoms, 72 k-points, 36-point k-mesh for the optics, 101 bands, k·p interpolation between the k-points): 34 s on 4 vCPUs (AMD EPYC).", "r²SCAN single point with independent-particle optics (12 atoms, 72 k-points, 1 k-point for the optics, 40 empty bands): 10 s on 4 vCPUs (Intel Xeon).", "Together these used 6.4 vCPU-minutes."]}}